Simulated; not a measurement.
{"formula": "W3MoSe8", "space_group": "P-6m2", "property": "spin–orbit splittings at the band edges", "method": {"name": "r²SCAN with spin–orbit coupling", "program": "dft", "known_error": "In our tests on 11 semiconductors with no atom heavier than tellurium, r²SCAN's split-off energies were typically 5% under the measured ones (in Carrier and Wei, arXiv:cond-mat/0403409), while its gaps are usually too narrow, and its spin splittings have had only one test against measurement (Sakano et al., arXiv:1205.3005)."}, "notes": ["The bands, and so the gap, were made self-consistent with spin–orbit coupling, with no atom moved.", "Coordinates of k are in the reciprocal axes of the conventional cell."], "caution": "The crystal's structure or ground state is in some doubt; see the notes after the results.", "values": {"r²SCAN_gap_without_the_coupling_eV": 1.06, "r²SCAN_gap_with_the_coupling_eV": 0.99, "valence_top_at": "Γ", "conduction_bottom_at": "near k = (0.18, 0.18, 0)", "valence_spin_splitting_meV": 0, "valence_spin_splitting_coefficient_α_eV_Å": "under 0.05", "conduction_spin_splitting_meV": 33}, "structure": {"cell": {"a": 3.301, "c": 26.27}, "sites": [["W", "1a", 0, 0, 0], ["W", "2h", "1/3", "2/3", 0.2502], ["Mo", "1b", 0, 0, 0.5], ["Se", "2g", 0, 0, 0.1868], ["Se", "2g", 0, 0, 0.3136], ["Se", "2h", "1/3", "2/3", 0.0634], ["Se", "2h", "1/3", "2/3", 0.4369]], "relaxed_in": "r²SCAN+rVV10", "starting_structure": "a calculated one from the Alexandria database"}, "ground_state": {"method": "r²SCAN+rVV10", "program": "dft", "energy_above_hull_meV_per_atom": 1, "magnetic_order": "none"}, "notes_on_the_results": {"notes": ["Without the coupling, the valence edge at Γ has three levels within 286 meV. With it, the second pair of levels there lies 208 meV lower than the first, and the third 309 meV lower. The closest fit to one threefold level has a split-off energy of 91 meV. That doesn't count as a value, since unrelated levels can fit an energy so far under their spread by chance.", "Without the coupling, the conduction edge isn't a threefold level that lies clear of the other bands, so it gets no split-off energy.", "Spins at the valence edge: the band's two branches lie within 1 meV of each other. Near Γ they have no splitting that is linear in k, or one with a coefficient under 0.05 eV Å.", "Spins at the conduction edge: the band's two branches lie 33 meV apart, with their spins along [0 0 1]. The edge is a valley away from the k-points at which time reversal makes them meet, so it has no linear coefficient.", "The remaining notes are on the crystal's structure and ground state.", "The crystal's relaxation began in space group P3m1 with 12 atoms in the primitive cell, and ended within 0.03 Å of the higher symmetry of space group P-6m2.", "At its size, the gap in r²SCAN+rVV10 is typically 20 to 40% too narrow, by our tests, and can be under half the real one."]}, "run_times": {"this_property": ["r²SCAN single point, 2 runs (12 atoms): 9 s (49 k-points) and 20 s (242 k-points) on 4 vCPUs (AMD EPYC).", "r²SCAN single point with band energies, 2 runs (12 atoms, 49 k-points): 17 s (bands at 18 k-points) and 22 s (bands at 47 k-points) on 4 vCPUs (AMD EPYC).", "r²SCAN+SOC single point with band energies (12 atoms, 49 k-points, with a search for the band edges over many further k-points): 36 s on 16 vCPUs (AMD EPYC).", "Together these used 14 vCPU-minutes."]}}